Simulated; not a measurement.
{"formula": "CaZn2", "space_group": "Imma", "property": "the elastic constants, and the bulk, shear and Young's moduli", "method": {"name": "small strains, starting from the crystal as relaxed in revPBE+D3", "program": "our DFT code", "run_in": "revPBE+D3", "as_run": ["Our DFT code strained the relaxed crystal, in revPBE+D3."], "in_general": "The cell is strained slightly along each independent direction, its atoms are relaxed, and the elastic constants are read from the stresses, in the ground state's own method and magnetic order. The moduli are Hill's means for a dense polycrystal at 0 K. They say how a perfect crystal gives at first, and nothing of when it yields or breaks. Our DFT code, VASP or ABINIT gives the forces and stresses, and our own scripts fit the constants to them. Outside our DFT code they also relax the atoms, and they correct VASP's stress for its cutoff."}, "notes": ["Our DFT code strained the relaxed crystal, in revPBE+D3."], "values": {"bulk_modulus_in_GPa": 52, "shear_modulus_in_GPa": 28, "Young's_modulus_in_GPa": 72}, "structure": {"cell": {"a": 4.496, "b": 7.176, "c": 7.357}, "sites": [["Ca", "4e", 0, 0.25, 0.0544], ["Zn", "8h", 0, 0.0624, 0.6633]], "relaxed_in": "revPBE+D3", "starting_structure": "a calculated one from the Materials Project"}, "notes_on_the_results": {"notes": ["Elastic constants in GPa (atoms relaxed under strains of about 2%, x along a and y in the plane of a and b): C₁₁ = 121, C₁₂ = 13.7, C₁₃ = 34.4, C₂₂ = 97.6, C₂₃ = 38.9, C₃₃ = 76.8, C₄₄ = 24.0, C₅₅ = 36.4, C₆₆ = 19.9.", "A polycrystal, by Hill's mean: bulk modulus 52.0 GPa, shear modulus 28.2 GPa, Young's modulus 71.7 GPa, Poisson's ratio 0.27."]}, "run_times": {"this_calculation": ["Our DFT code, revPBE+D3 relaxation in a fixed cell for the elastic constants, 6 runs (6 atoms, 15×15×15 k-mesh, 4 steps): 39 s to 2.6 min each on 16 vCPUs, summing to 6.7 min."]}}